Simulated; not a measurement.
{"formula": "NaBF4", "space_group": "Cmcm", "property": "phonon spectrum", "method": {"name": "harmonic phonons by finite displacements in r²SCAN", "program": "The DFT code for the forces and phonopy 4.13 for the interpolation, with our own scripts for the force constants and sums", "known_error": "In our tests of r²SCAN on insulators without moments, the highest optical frequency at Γ, without any longitudinal shift, was typically 1.3% from the measured one (91 crystals) and the entropy at 298 K 1.2% (62), with nine in ten within about 6 and 4%, but one soft polar mode was 30% too low."}, "notes": ["The force constants are from frozen waves at 10 distinct wavevectors, on a superlattice that is at least 12 Å across.", "The LO–TO splitting is from Born charges and ε∞ found by perturbation theory with r²SCAN.", "The optical frequencies at Γ are without the shift of the longitudinal modes.", "The sums over the modes are given whether or not the crystal survives to each temperature, and leave out anharmonicity and thermal expansion.", "An instability between the calculated wavevectors could be missed, as could a weak one to a uniform strain.", "The Debye temperature is that of a Debye spectrum with the same mean frequency, and can lie far from the usual one, which rests on the sound waves.", "The dispersion's lines are in the reciprocal axes of the conventional cell, and run from Γ up to the wave that doubles the primitive cell. A point with * is interpolated, which is least sure for the lowest branches, and can make a real mode imaginary. At ζ = 0 the longitudinal modes have their shift for that direction.", "Wavevectors q are in the reciprocal axes of the conventional cell.", "The remaining notes are on the crystal's structure and ground state.", "The gap of a halide in r²SCAN is typically 25 to 35% too narrow, by our tests."], "values": {"has_imaginary_modes": false, "highest_frequency_cm-1": 1182, "optical_frequencies_at_gamma_cm-1": [41, 89, 92, 99, 105, 106, 111, 112, 125, 167, 167, 170, 171, 209, 221, 337, 341, 367, 375, 510, 521, 524, 528, 549, 551, 778, 781, 1020, 1039, 1052, 1056, 1070, 1106], "highest_longitudinal_frequency_at_gamma_cm-1": 1182, "frequencies_at_zone_boundary_cm-1": {"q = (0, 0, 1/2)": [29, 29, 58, 58, 96, 96, 107, 107, 110, 110, 133, 133, 167, 167, 170, 170, 216, 216, 339, 339, 372, 372, 519, 519, 523, 523, 552, 552, 780, 780, 1047, 1047, 1056, 1056, 1128, 1128], "q = (1, 0, 0)": [52, 52, 67, 70, 77, 77, 85, 103, 105, 115, 123, 131, 169, 171, 171, 175, 213, 220, 342, 356, 373, 385, 508, 511, 511, 528, 539, 549, 779, 783, 1037, 1071, 1086, 1105, 1120, 1125], "q = (1/2, 1/2, 0)": [58, 59, 81, 83, 86, 86, 104, 104, 112, 121, 130, 138, 146, 148, 179, 211, 213, 220, 340, 349, 368, 379, 515, 517, 519, 521, 544, 551, 780, 781, 1049, 1055, 1056, 1058, 1087, 1179], "q = (1, 0, 1/2)": [61, 61, 72, 72, 80, 80, 106, 106, 123, 123, 134, 134, 169, 169, 173, 173, 197, 197, 349, 349, 380, 380, 510, 510, 519, 519, 544, 544, 781, 781, 1060, 1060, 1105, 1105, 1110, 1110], "q = (1/2, 1/2, 1/2)": [63, 63, 88, 88, 99, 99, 107, 107, 128, 128, 141, 141, 149, 149, 172, 172, 214, 214, 345, 345, 374, 374, 515, 515, 521, 521, 548, 548, 781, 781, 1040, 1040, 1056, 1056, 1145, 1145]}, "dispersion_cm-1": {"(ζ, 0, 0)": {"ζ = 0": [0, 0, 0, 41, 89, 92, 99, 105, 106, 112, 119, 125, 167, 170, 171, 209, 221, 224, 337, 341, 367, 375, 510, 524, 524, 527, 549, 551, 778, 781, 1020, 1039, 1052, 1070, 1106, 1167], "ζ = 1/2": [29, 56, 77, 91, 93, 94, 104, 105, 106, 115, 116, 118, 149, 173, 174, 184, 211, 221, 340, 349, 370, 380, 510, 516, 517, 528, 543, 551, 779, 782, 1028, 1067, 1075, 1086, 1088, 1156], "ζ = 1": [52, 52, 67, 70, 77, 77, 85, 103, 105, 115, 123, 131, 169, 171, 171, 175, 213, 220, 342, 356, 373, 385, 508, 511, 511, 528, 539, 549, 779, 783, 1037, 1071, 1086, 1105, 1120, 1125]}, "(0, ζ, 0)": {"ζ = 0": [0, 0, 0, 41, 89, 92, 99, 105, 106, 111, 112, 125, 167, 167, 171, 209, 221, 243, 337, 341, 367, 375, 510, 521, 524, 527, 551, 552, 778, 781, 1020, 1039, 1052, 1056, 1106, 1182], "ζ = 1/2": [58, 62, 71, 75, 79, 86, 93, 102, 103, 112, 122, 129, 168, 169, 172, 202, 213, 221, 339, 349, 369, 379, 515, 517, 518, 521, 544, 551, 780, 781, 1044, 1062, 1070, 1070, 1089, 1164], "ζ = 1": [52, 52, 67, 70, 77, 77, 85, 103, 105, 115, 123, 131, 169, 171, 171, 175, 213, 220, 342, 356, 373, 385, 508, 511, 511, 528, 539, 549, 779, 783, 1037, 1071, 1086, 1105, 1120, 1125]}, "(0, 0, ζ)": {"ζ = 0": [0, 0, 0, 41, 89, 92, 99, 105, 106, 111, 112, 128, 167, 167, 170, 171, 221, 254, 337, 341, 367, 375, 512, 521, 524, 527, 549, 551, 778, 781, 1039, 1052, 1056, 1070, 1106, 1139], "ζ = 1/4*": [15, 31, 38, 60, 88, 90, 103, 107, 110, 111, 119, 129, 167, 167, 170, 172, 214, 241, 338, 341, 368, 374, 514, 522, 524, 525, 550, 552, 779, 781, 1042, 1053, 1053, 1064, 1114, 1136], "ζ = 1/2": [29, 29, 58, 58, 96, 96, 107, 107, 110, 110, 133, 133, 167, 167, 170, 170, 216, 216, 339, 339, 372, 372, 519, 519, 523, 523, 552, 552, 780, 780, 1047, 1047, 1056, 1056, 1128, 1128]}}, "density_of_states": {"bin_width_cm-1": 100, "percent_of_modes": [18, 26, 6, 11, 0, 17, 0, 6, 0, 0, 12, 5]}, "mean_frequency_cm-1": 414, "mean_frequency_by_element_cm-1": {"Na": 170, "B": 917, "F": 350}, "debye_temperature_of_the_mean_frequency_K": 795, "widest_gap_cm-1": 237, "branch_groups": [{"branches": 18, "range_cm-1": [0, 254], "kinetic_energy_percent": {"F": 63, "Na": 33}}, {"branches": 2, "range_cm-1": [337, 356], "kinetic_energy_percent": {"F": 100}}, {"branches": 2, "range_cm-1": [367, 385], "kinetic_energy_percent": {"F": 100}}, {"branches": 4, "range_cm-1": [508, 528], "kinetic_energy_percent": {"F": 92}}, {"branches": 2, "range_cm-1": [539, 553], "kinetic_energy_percent": {"F": 92}}, {"branches": 2, "range_cm-1": [778, 783], "kinetic_energy_percent": {"F": 100}}, {"branches": 6, "range_cm-1": [1020, 1182], "kinetic_energy_percent": {"B": 80, "F": 20}}], "zero_point_energy_meV_per_atom": 77.0, "vibrational_free_energy_meV_per_atom": {"50 K": 77, "100 K": 74, "200 K": 61, "298 K": 41, "600 K": -55, "1000 K": -236}, "vibrational_entropy_J_per_K_mol_atoms": {"50 K": 2.7, "100 K": 8.0, "200 K": 16.6, "298 K": 23.1, "600 K": 37.2, "1000 K": 48.9}, "isochoric_heat_capacity_J_per_K_mol_atoms": {"50 K": 5.3, "100 K": 10.0, "200 K": 14.9, "298 K": 17.8, "600 K": 22.1, "1000 K": 23.8}, "isochoric_specific_heat_at_298_K_J_per_g_K": 0.973, "mean_on_site_force_constant_N_per_m": {"Na": 44, "B": 610, "F": 225}, "rms_displacement_along_one_axis_at_298_K_Å": {"Na": 0.14, "B": 0.122, "F": 0.161}, "rms_displacement_along_one_axis_at_0_K_Å": {"Na": 0.071, "B": 0.06, "F": 0.074}, "rms_displacement_by_axis_at_298_K_Å": {"Na": {"a": 0.155, "b": 0.134, "c": 0.128}, "B": {"a": 0.127, "b": 0.114, "c": 0.126}, "F": {"a": 0.168, "b": 0.148, "c": 0.166}}}, "measured": ["The measured heat capacity is 20.05 J/(K·mol of atoms), at 298 K (quoted by the CRC Handbook of Chemistry and Physics, 2000).", "The measured standard entropy is 24.22 J/(K·mol of atoms), at 298 K (quoted by the CRC Handbook of Chemistry and Physics, 2000).", "A measured heat capacity is at constant pressure, and so tends to lie above one at constant volume. It also includes any share of the spins and of the conduction electrons.", "A measured entropy includes any share of the spins and of the conduction electrons, and what expansion adds, which a value at a fixed volume leaves out.", "Measured: heat capacity 120.3 J/(mol K) (298 K).", "Measured: standard entropy 145.31 J/(mol K) (298 K).", "Measured: standard entropy 145.3 J/(mol K) (298.15 K, evaluated compilation)."], "structure": {"cell": {"a": 6.772, "b": 6.082, "c": 6.77}, "sites": [["Na", "4c", 0, 0.1481, 0.25], ["B", "4c", 0, 0.6515, 0.25], ["F", "8f", 0, 0.213, 0.5824], ["F", "8g", 0.1679, 0.5174, 0.25]], "relaxed_in": "r²SCAN", "starting_structure": "a measured one from the Crystallography Open Database"}, "ground_state": {"method": "r²SCAN", "program": "dft", "energy_above_hull_meV_per_atom": 0, "magnetic_order": "none"}, "notes_on_the_results": {"notes": ["The zone's boundary is listed only where a wave doubles the cell. The softest mode there has 70% of its kinetic energy on F and 20% on Na, and moves the atoms mostly along a."]}, "run_times": {"this_property": ["r²SCAN single point, 51 runs: from 8 s (12 atoms, 64 k-points) to 21 s (24 atoms, 32 k-points) on 4 vCPUs (AMD EPYC), summing to 13 min.", "r²SCAN single point, 23 runs (48 atoms, 16 k-points): 11 to 18 s each on 16 vCPUs (AMD EPYC), summing to 5.4 min.", "r²SCAN DFPT permittivity and Born charges with their ground state (12 atoms, 72 k-points, further k-points of its own for the field's response): 7 s on 16 vCPUs (AMD EPYC).", "phonopy, phonon spectrum and thermal properties from given force constants (12 atoms): 4 s on 4 vCPUs (AMD EPYC).", "phonopy, phonon density of states from given force constants (12 atoms): 2 s on 4 vCPUs (AMD EPYC).", "phonopy, phonon dispersion from given force constants (12 atoms): 2 s on 4 vCPUs (AMD EPYC).", "Together these used 2.4 vCPU-hours."]}}